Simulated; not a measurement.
{"formula": "Sc4Zr2Ga3N3", "space_group": "C2/c", "property": "Bader charges", "method": {"name": "r²SCAN, with Bader's analysis of the density", "program": "our DFT code", "known_error": "In our tests on over 100 crystals, our DFT code's and VASP's mean charges of an element differed by 0.01 e in the median, and by about 0.3 e at most, in perchlorates, where our DFT code's match a calculation with all the electrons."}, "notes": ["A Bader charge is not an oxidation state: in a salt it's usually smaller, and in an alloy it also counts how the atoms share the space.", "Our own script averages the atoms' charges, and gives any maximum of the density on a bond between two like atoms of a non-metal or metalloid to those atoms.", "Electrons between the atoms, as in an electride, count as an atom's unless the density has a maximum there."], "structure": {"cell": {"a": 9.716, "b": 5.612, "c": 14.345, "beta": 103.07}, "sites": [["Sc", "8f", 0.1124, 0.0817, 0.0875], ["Sc", "8f", 0.2201, 0.0844, 0.4125], ["Zr", "8f", 0.0544, 0.4161, 0.9114], ["Ga", "4e", 0, 0.9145, 0.25], ["Ga", "8f", 0.1656, 0.4173, 0.2495], ["N", "4c", 0.25, 0.25, 0], ["N", "8f", 0.0832, 0.2504, 0.5]], "relaxed_in": "r²SCAN", "starting_structure": "a calculated one from the Open Quantum Materials Database"}, "values": {"mean_charges_e": {"Sc": 1.6, "Zr": 1.61, "Ga": -1.22, "N": -1.99}, "mean_basin_volumes_Å3": {"Sc": 10.6, "Zr": 14.4, "Ga": 26.1, "N": 13.8}}, "ground_state": {"method": "r²SCAN", "program": "our DFT code", "energy_above_hull_meV_per_atom": 120, "magnetic_order": "none"}, "run_times": {"this_property": ["Our DFT code, r²SCAN single point with Bader charges (24 atoms, 243 k-points): 34 s on 16 vCPUs (AMD EPYC)."]}}